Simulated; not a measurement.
{"formula": "Sr3Au3In8", "space_group": "C2/m", "property": "relaxed structure and formation energy", "method": {"name": "r²SCAN", "program": "dft", "known_error": "On alloys and other crystals with few anions or none in our tests, it missed measured formation enthalpies by 0.05 eV per atom and volumes by 1.5% on average. Its competing phases and elements may have used any of our builds. Put on one zero, their energies agreed within 0.13 meV per atom in nine of ten, but about one magnetic run in fifty ended in another state."}, "notes": ["A learned potential took the relaxation's first steps, and DFT finished it. No distortion of lower symmetry was looked for, except any that an order of spins or orbitals brings, so the crystal may be unstable against one.", "The values with spin–orbit coupling rest on a further run, with no atom moved. All the others leave it out.", "The hull is built from a list of measured and predicted phases of these elements, in the same method. Most of those were relaxed by a learned potential and then loosely by DFT, which in a few left the potential's cell as it was.", "In our tests the cohesive energies of 22 transition metals missed by 0.4 eV per atom on average, and a compound carries its elements' errors in proportion.", "The states at the Fermi level are averaged over about 0.1 eV.", "A label such as Sr1 counts that element's sites, in the structure's order.", "The formation energy is relative to fcc Sr (ferromagnetic in r²SCAN, unlike the real metal; the moments lower that metal by about 8 meV per Sr atom), fcc Au and tetragonal In.", "Our list of phases has no other structure of this formula, so none was compared."], "values": {"formation_energy_eV_per_atom": -0.535, "energy_above_hull_meV_per_atom": 52, "cohesive_energy_eV_per_atom": 3.02, "band_gap_eV": 0.0, "states_at_fermi_level_per_eV_per_atom": 0.32, "unenhanced_sommerfeld_coefficient_mJ_per_K2_per_mol_of_atoms": 0.76, "density_g_per_cm3": 8.24, "volume_Å3_per_atom": 25.52, "magnetic_order": "none", "formation_energy_with_spin_orbit_eV_per_atom": -0.544, "band_gap_with_spin_orbit_eV": 0.0, "states_at_fermi_level_with_spin_orbit_per_eV_per_atom": 0.33, "dimensions_of_bonding": 3, "is_polar": false, "nearest_neighbours_Å": {"Au–In": 2.78, "Sr–In": 3.36}, "neighbours": {"Sr1": "8 In (4 at 3.52, 2 at 3.60 and 2 at 3.64 Å), 4 Au at 3.55 Å and 2 Sr at 4.13 Å", "Sr2": "11 In at 3.36 to 4.04 Å, 5 Au (2 at 3.43, 1 at 3.75 and 2 at 3.84 Å) and 1 Sr at 4.13 Å", "Au1": "8 In (2 at 2.96, 4 at 3.02 and 2 at 3.16 Å) and 4 Sr at 3.84 Å", "Au2": "5 In at 2.78 to 2.94 Å and 5 Sr (2 at 3.43, 2 at 3.55 and 1 at 3.75 Å)", "In1": "1 Au at 2.96 Å, 5 In (2 at 2.97, 1 at 3.03 and 2 at 3.19 Å) and 4 Sr (2 at 3.43, 1 at 3.64 and 1 at 3.73 Å)", "In2": "4 Au (2 at 2.80, 1 at 2.94 and 1 at 3.16 Å), 2 In at 3.24 Å and 4 Sr (2 at 3.40, 1 at 3.47 and 1 at 3.60 Å)", "In3": "1 Au at 2.78 Å, 4 In (2 at 2.97, 1 at 3.03 and 1 at 3.07 Å) and 4 Sr (2 at 3.36 and 2 at 3.52 Å)", "In4": "3 Au (1 at 2.84 and 2 at 3.02 Å), 6 In (5 at 3.07 to 3.24 and 1 at 3.63 Å) and 2 Sr at 3.42 and 3.57 Å"}, "lowest_mixture_of_other_formulas": [{"formula": "SrAuIn3", "space_group": "I4mm", "share_of_atoms": 0.714, "formation_energy_eV_per_atom": -0.565, "structure_is_from": "the Materials Project"}, {"formula": "Sr2Au3In4", "space_group": "P-62m", "share_of_atoms": 0.214, "formation_energy_eV_per_atom": -0.649, "structure_is_from": "the Materials Project"}, {"formula": "SrIn2", "space_group": "P6_3/mmc", "share_of_atoms": 0.071, "formation_energy_eV_per_atom": -0.621, "structure_is_from": "the Materials Project"}], "energy_above_that_mixture_meV_per_atom": 52}, "structure": {"cell": {"a": 17.599, "b": 4.824, "c": 10.404, "beta": 125.99}, "sites": [["Sr", "2a", 0, 0, 0], ["Sr", "4i", 0.29, 0, 0.2842], ["Au", "2c", 0, 0, 0.5], ["Au", "4i", 0.3493, 0, 0.9917], ["In", "4i", 0.1415, 0, 0.4324], ["In", "4i", 0.1509, 0, 0.8722], ["In", "4i", 0.3446, 0, 0.7199], ["In", "4i", 0.497, 0, 0.3224]], "relaxed_in": "r²SCAN", "before_relaxation": {"source": "a calculated one from the Alexandria database", "space_group": "C2/m", "cell": {"a": 17.664, "b": 4.911, "c": 10.523, "beta": 126.4}, "sites": [["Sr", "2a", 0, 0, 0], ["Sr", "4i", 0.2893, 0, 0.2835], ["Au", "2c", 0, 0, 0.5], ["Au", "4i", 0.3489, 0, 0.9897], ["In", "4i", 0.1407, 0, 0.4308], ["In", "4i", 0.1485, 0, 0.8682], ["In", "4i", 0.3456, 0, 0.7198], ["In", "4i", 0.4968, 0, 0.3249]]}}, "notes_on_the_results": {"notes": ["The relaxed crystal is itself among the listed phases, one from Alexandria.", "No moments survive from a start with parallel spins."]}, "run_times": {"relaxation_and_ground_state": ["The learned potential PET-MAD, first guess at the structure, which DFT may not use (14 atoms): 23 s on 4 vCPUs (Intel Xeon).", "r²SCAN single point, 2 runs (14 atoms): 20 s (96 k-points, light settings) and 31 s (36 k-points, spin-polarised) on 4 vCPUs (AMD EPYC).", "r²SCAN single point, 2 runs (14 atoms): 15 s (96 k-points, spin-polarised, light settings) and 19 s (240 k-points) on 16 vCPUs (Intel Xeon).", "r²SCAN relaxation (14 atoms, 135 k-points, 6 steps): 22 s on 16 vCPUs (AMD EPYC).", "r²SCAN single point with band energies (14 atoms, 135 k-points, bands at 218 k-points): 60 s on 16 vCPUs (Intel Xeon).", "r²SCAN single point with density of states (14 atoms, 60 k-points, 480-point k-mesh for the density of states): 18 s on 16 vCPUs (AMD EPYC).", "r²SCAN+SOC single point with density of states (14 atoms, 60 k-points, 480-point k-mesh for the density of states): 78 s on 16 vCPUs (Intel Xeon).", "Together these used 61 vCPU-minutes."]}}